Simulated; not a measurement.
{"step": "iPr-amd* → CH3CH(CH3)NC(CH2)NCH(CH3)CH3* + H*", "abbreviations": {"iPr-amd": "N,N'-diisopropylacetamidinate, C8H17N2"}, "face": "CoSi₂(111)", "about": "Part of a network of reactions for the thermal atomic layer deposition of CoSi2 on itself. The slab was cut from the crystal at rev-vdW-DF2's lattice (a = 5.349 Å), and is 10.7 Å thick, with its lowest 50% of atoms held and Si outermost. In rev-vdW-DF2 it had the lowest surface energy of 18 endings of 9 low-index faces that aren't polar, each in its smallest cell, at chemical potentials midway between those of the film's equilibria with its two neighbouring solids. In rev-vdW-DF2's tests of this slab with Cl, CO and an adatom, a finer k-mesh than the energies' moved an energy of adsorption by up to 0.02 eV (1.6%), a wider cell (where the site was the same) by 0.01 eV (1.2%), and more held layers by 0.09 eV (7.5%), where the percentages are of those energies' mean size.", "method": "Plane-wave PAW DFT in our DFT code. rev-vdW-DF2 made the structures and vibrations, from starts that learned potentials proposed, and r²SCAN+rVV10, optB88-vdW and RPBE are single points on those structures. optB88-vdW is close kin to rev-vdW-DF2, so their agreement shows little, and RPBE has no dispersion, so it binds large fragments too weakly. A star marks what is adsorbed. Each fragment is alone in its cell on a clean face, where a film that grows is crowded and rough. Energies are electronic, with no zero-point energy unless they say so. The slab is Co48Si96, with its lowest 72 atoms held, in a cell of 1.49 nm² by 30 Å, with a dipole correction. Its k-mesh is 2×2 shifted for structures and 3×3 shifted for energies, which are extrapolated from a Gaussian smearing of 0.2 eV. Each energy had a search for lower electronic states. rev-vdW-DF2's also tested for a magnet, and the other methods have spin only where it found one. Wavenumbers are with the slab held still, so by the reduced mass the stretch of a bond to one of its atoms is too low, by up to about half where that atom is much the lighter. Reactants and products are each at their lowest found, and apart, from runs that aren't among those timed here. Atoms count as bonded within 1.22 times the sum of their covalent radii plus 0.1 Å, and hollows of different stacking aren't told apart.", "search": "The learned potential PET-MAD began 18 scans and 40 guesses with the bonds half made, and refined the lowest, which it also tried at 24 other places. Another learned potential climbed from 32 copies of the lowest tops. DFT tried 4 of the lowest paths, and a lower one may exist. Moves between sites and conformers are taken to be faster than the step. One calculator jumped between all these structures, which is the likely cause of any warning on its trajectory's energy.", "known_errors": ["Against 15 barriers of small molecules on Ru, Rh, Ir and NiAl, derived from measurements (three are those of functionals that match molecular beams, one of them RPBE), the mean absolute error was 0.41 eV (46% of the mean size) in rev-vdW-DF2, 0.50 (55%) in r²SCAN+rVV10, 0.35 (39%) in optB88-vdW and 0.16 (18%) in RPBE. On average rev-vdW-DF2 put the 7 from the gas 0.56 eV (77%) too low, the 5 splittings on the surface 0.29 eV (31%) too low and the 3 recombinations 0.28 eV (22%) too high. In rev-vdW-DF2, 29 differences between them of over 0.2 eV (0.87 on average) were 58% off, and 86% had the right sign. So rev-vdW-DF2 missed our pass mark (0.2 eV and 25%, with differences under 50% off and 85% right in sign). RPBE met it. Trends between faces are barely tested. No measured case had a halogen, a precursor or a large ligand, or was on Mo or a silicide.", "A random 162 steps were searched again on PET-MAD alone, about three times as hard and from another seed. In rev-vdW-DF2 its top was over 0.1 eV lower (about 14% of a typical barrier) in 24, and that much higher in 11. Only 10 of the lower ones were converged saddles that lead to the products, and those were at most 0.5 eV lower.", "As a test of the program alone, VASP made r²SCAN+rVV10 single points on the same structures for 1099 steps of smaller fragments without spin. Its barriers differed from our DFT code's by a mean 0.004 eV (0.6% of their mean size), and by at most 0.03."], "outcome": "The top is a saddle that was converged on DFT's forces, with a negative curvature along its mode. DFT relaxations from its two sides gave the structures before and after it. Those could stop at 0.05 eV/Å, so either may be a shelf and no true minimum.", "top_above_the_reactants_eV": {"rev-vdW-DF2": 0.74, "r²SCAN+rVV10": 0.72, "optB88-vdW": 0.81, "RPBE": 0.88, "range": "0.16 eV, 20% of their mean size (0.09 eV without RPBE)"}, "reaction_energy_eV": {"rev-vdW-DF2": 0.18, "r²SCAN+rVV10": 0.16, "optB88-vdW": 0.18, "RPBE": 0.3, "range": "0.14 eV, 68% of their mean size (0.02 eV without RPBE)", "signs": "agree"}, "rates": {"about": "By transition-state theory, at kT/h over the highest in free energy of the top and the two sides, with no tunnelling, diffusion or count of equivalent paths. Where two fragments meet, a constant is per site, and is to be multiplied by both coverages. The adsorbate's atoms vibrate harmonically on a rigid slab, with imaginary modes and those under 50 cm⁻¹ raised to that, which understates the entropy of what is loosely bound.", "°C": [200, 300, 400], "forward": {"rev-vdW-DF2_zero_point_change_to_the_top_eV": -0.2, "rev-vdW-DF2_prefactor_over_the_top_at_300_°C_per_s": "4.5e+12", "log10_rate_constant_per_s": {"rev-vdW-DF2": [6.8, 7.9, 8.7], "r²SCAN+rVV10": [7.1, 8.1, 8.8], "optB88-vdW": [6.1, 7.3, 8.1], "RPBE": [5.3, 6.7, 7.6], "range": [1.8, 1.4, 1.2], "range_without_RPBE": [1.0, 0.8, 0.7]}}, "backward": {"rev-vdW-DF2_zero_point_change_to_the_top_eV": -0.06, "rev-vdW-DF2_prefactor_over_the_top_at_300_°C_per_s": "7.2e+12", "log10_rate_constant_per_s": {"rev-vdW-DF2": [7.5, 8.5, 9.2], "r²SCAN+rVV10": [7.5, 8.5, 9.2], "optB88-vdW": [6.7, 7.8, 8.6], "RPBE": [7.2, 8.2, 9.0], "range": [0.8, 0.7, 0.6], "range_without_RPBE": [0.8, 0.7, 0.6]}}}, "in_rev-vdW-DF2": {"apart": {"iPr-amd*": "N to 1 Si; N to 1 Co and 1 Si", "CH3CH(CH3)NC(CH2)NCH(CH3)CH3*": "N to 1 Si; N to 1 Co and 1 Si", "H*": "H to 1 Co and 1 Si"}, "along_the_path": {"before": {"eV_against_the_top_on_the_structures_mesh": -0.75, "parting_C1–H2_Å": 1.1, "bonded": "N to 1 Si; N to 1 Co and 1 Si"}, "top": {"eV_against_the_top_on_the_structures_mesh": 0.0, "parting_C1–H2_Å": 1.53, "bonded": "H to 1 Co; N to 1 Si; N to 1 Co and 1 Si"}, "after": {"eV_against_the_top_on_the_structures_mesh": -0.39, "parting_C1–H2_Å": 2.58, "bonded": "H to 1 Co and 1 Si; N to 1 Si; N to 1 Co and 1 Si"}}, "at_the_top": {"bonds_to_the_slab_Å": {"H2–Co(s)": [1.81], "N6–Si(s)": [1.83], "N17–Si(s)": [1.86], "N17–Co(s)": [2.1]}, "own_bonds_Å": {"C1–C5": 1.4, "C5–N6": 1.37, "N6–C7": 1.49, "C7–C9": 1.53, "C7–C13": 1.53, "C5–N17": 1.45, "N17–C18": 1.52, "C18–C20": 1.53, "C18–C24": 1.52}, "bader_charge_e": -1.16, "bader_charges_e": {"C1": -0.07, "C5": 0.75, "N6": -1.36, "C7": 0.33, "C9": 0.03, "C13": 0.02, "N17": -1.28, "C18": 0.29, "C20": 0.01, "C24": 0.01}, "work_function_eV": {"clean": 5.15, "with_it": 4.1}, "d_band_centre_of_the_bonded_atoms_when_clean_eV": -1.25, "largest_move_of_a_slab_atom_Å": 0.16, "wavenumbers_cm-1": "1038i 51 72 86 97 120 139 162 191 225 228 244 256 280 299 311 338 350 370 405 411 444 468 504 606 637 680 790 830 846 880 898 905 908 920 923 928 942 1007 1056 1098 1108 1108 1123 1151 1154 1222 1289 1292 1332 1343 1345 1350 1363 1367 1401 1421 1424 1432 1437 1442 1446 1451 1461 1485 2904 2918 2933 2934 2939 2942 3002 3004 3005 3010 3011 3013 3022 3024 3078 3165", "structure_Å": "C1 0.00 0.00 2.43; H2 0.54 0.43 1.05; H3 0.85 -0.50 2.88; H4 -0.17 1.02 2.76; C5 -1.08 -0.74 1.93; N6 -1.08 -2.08 1.68; C7 -0.57 -3.14 2.59; H8 -0.53 -4.04 1.94; C9 -1.60 -3.42 3.69; H10 -1.66 -2.58 4.39; H11 -1.29 -4.32 4.26; H12 -2.59 -3.61 3.26; C13 0.83 -2.95 3.18; H14 0.84 -2.23 4.00; H15 1.55 -2.64 2.41; H16 1.17 -3.92 3.58; N17 -2.13 0.04 1.30; C18 -3.19 0.52 2.27; H19 -3.95 0.99 1.62; C20 -2.69 1.61 3.23; H21 -2.19 2.42 2.69; H22 -2.02 1.20 4.00; H23 -3.57 2.04 3.74; C24 -3.83 -0.63 3.03; H25 -4.10 -1.46 2.37; H26 -3.15 -1.02 3.81; H27 -4.75 -0.28 3.52; Co(s) 0.54 1.18 -0.59; Si(s) -1.66 -2.60 0.02; Co(s) -2.75 -0.70 -0.57; Si(s) -1.63 1.26 -0.01"}}, "notes": ["Whatever has over nine atoms other than H is in a wider cell than the rest. Each energy is taken against its own cell's clean slab."], "run_times": ["a search for a fragment's poses with the learned potential PET-MAD (171 atoms): 1,967 s on 16 vCPUs (AMD EPYC).", "a search for a step's saddles with the learned potential PET-MAD (171 atoms): 2,544 s on 16 vCPUs (Intel Xeon).", "rev-vdW-DF2 search for a saddle and its ends in our DFT code, with the learned potential PET-MAD choosing the steps, 2 runs (171 atoms): 1,550 to 1,833 s each on 16 vCPUs (Intel Xeon).", "rev-vdW-DF2 relaxation of a slab in our DFT code (144 atoms): 66 s on 16 vCPUs (AMD EPYC).", "rev-vdW-DF2 single point on a slab in our DFT code, with a search for lower electronic states, 3 runs (144 to 171 atoms): 41 to 1,494 s each on 16 vCPUs (AMD EPYC, Intel Xeon).", "r²SCAN+rVV10 single point on a slab in our DFT code, with a search for lower electronic states, 2 runs (144 to 171 atoms): 256 to 302 s each on 16 vCPUs (AMD EPYC).", "optB88-vdW single point on a slab in our DFT code, with a search for lower electronic states, 2 runs (144 to 171 atoms): 76 to 178 s each on 16 vCPUs (AMD EPYC, Intel Xeon).", "RPBE single point on a slab in our DFT code, with a search for lower electronic states, 2 runs (144 to 171 atoms): 65 to 199 s each on 16 vCPUs (AMD EPYC, Intel Xeon).", "searches for saddles and their ends with a learned potential, and not DFT (171 atoms): 26 s on one shared H100.", "rev-vdW-DF2 force constants of an adsorbate by finite differences in our DFT code, 5 runs (171 atoms): 1,063 to 3,014 s each on 16 vCPUs (AMD EPYC, Intel Xeon)."]}